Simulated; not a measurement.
{"molecule": "MoF2Cl4", "what": "The cross section and rate for the ionisation of tetrachlorodifluoromolybdenum by electrons, with its polarisability, in the gas", "formula": "Cl4F2Mo", "about": "Each species is calculated as one molecule in vacuum, in its lowest form found. Molecules are chosen to fill series, and some have never been made.", "series": ["The ions of MoFₙCl4, in the gas", "The ions of MoF₆₋ₙClₙ, in the gas", "The ions of MoF2Clₙ, in the gas"], "method": {"structure": "The lowest form found of the neutral, a singlet, from starts that the learned potential OrbMol-v2 proposed. It was relaxed in ωB97X-D3(BJ), in PySCF.", "cross_section": "The binary-encounter-Bethe (BEB) model of Kim and Rudd (Phys. Rev. A 50, 3954), a formula with no fitted constant, on the binding and kinetic energies of Hartree–Fock orbitals from PySCF 2.15.1. Those are in def2-TZVP. The level with the largest share (66%) of the orbital that ωB97X-D3(BJ)'s ion lacks is moved to ωB97M-V's vertical ionisation energy, as is any that lies above that, and the others keep Hartree–Fock's energies, which are often too deep. The rates depend strongly on those levels, so they're rougher than the peak. It's the total over all the ions that a collision gives, but leaves out excitation followed by autoionisation. Orbitals of like energies are listed together. Atoms beyond Ne have that basis uncontracted, and SBKJC core potentials, after Huo and Kim (Chem. Phys. Lett. 319, 576). Ionisation from those cores is left out.", "on_G₀W₀'s_levels": "The same sum, on ωB97X-D3(BJ)'s orbitals in that basis, with their binding energies from PySCF's G₀W₀ (density-fitted, by analytic continuation), and with no level moved. Each estimates a band of the photoelectron spectrum, without spin–orbit coupling, though beyond about 20 eV a real band often breaks up into satellites. Levels that DFT puts deeper than 40 eV only keep DFT's energies, and are marked so. A level's make-up is Löwdin's, in the free atoms' orbitals.", "dipole_and_polarisability": "ωB97M-V without its VV10 term, in PySCF, with all electrons in x2c-TZVPPall and diffuse functions. The polarisability is the electronic part alone, from the dipole in small static fields."}, "checks_against_measurements": ["On 1 measured peak cross section of a transition metal's compound, BEB on Hartree–Fock's levels is off by 0.30 Å² (2.0%), but that is too few to judge. BEB on G₀W₀'s levels is off by 9.7%.", "The rates, and the cross sections away from the peak, aren't checked.", "On 23 measured first photoelectron bands of transition metals' compounds (mostly closed shells), G₀W₀ is off by a mean of 0.25 eV (2.6%) and at most 0.7 eV, which passes the limit of 5% that was set beforehand. Their deeper levels aren't checked.", "On 16 measured polarisabilities (of hydrides, halides, three metallocenes and OsO4), ωB97M-V is off by a mean of 0.31 Å³ (3.6%), which passes the limit of 6% that was set beforehand, as do its trends. It had no case like this one, so this counts as unchecked."], "doubts": ["Some of these results are doubtful; see the notes after them."], "vertical_ionisation_energy_eV": {"ωB97M-V": 11.41, "PBE0-D3(BJ)": 11.03, "r²SCAN-D4": 10.76, "B2GP-PLYP-D3(BJ)": 11.42, "CCSD(T)": 11.26}, "Hartree–Fock_orbitals_[binding_eV,kinetic_eV,electrons]": [[12.4, 26.5, 2, "moved to the ionisation energy"], [13.1, 25.4, 6], [13.8, 34.5, 4], [14.1, 23.7, 2], [14.6, 27.6, 4], [16.5, 24.4, 2], [17.1, 26.6, 2], [17.9, 33.9, 2], [18.8, 83.5, 6], [20.1, 70.4, 4], [21.8, 78.5, 2], [30.4, 16.5, 6], [31.2, 14.7, 2], [43.1, 109.5, 2], [44.4, 104.1, 2], [59.0, 51.5, 6], [90.8, 33.7, 2], [716.8, 1013.4, 4]], "BEB_cross_section_Å²": {"12 eV": 0.062, "15 eV": 1.06, "20 eV": 4.41, "30 eV": 9.89, "50 eV": 14.9, "70 eV": 16.3, "100 eV": 16.3, "200 eV": 13.4, "500 eV": 8.09, "1000 eV": 4.97}, "its_peak": {"eV": 83, "Å²": 16.4}, "BEB_rate_coefficient_for_Maxwellian_electrons_m³_per_s": {"kT = 2 eV": {"value": 1.5e-16, "with_the_methods'_highest_and_lowest_ionisation_energies": [1.5e-16, 1.8e-16]}, "kT = 3 eV": {"value": 1.8e-15, "with_the_methods'_highest_and_lowest_ionisation_energies": [1.8e-15, 1.9e-15]}, "kT = 5 eV": {"value": 1.5e-14, "with_the_methods'_highest_and_lowest_ionisation_energies": [1.5e-14, 1.6e-14]}, "kT = 10 eV": {"value": 9.5e-14, "with_the_methods'_highest_and_lowest_ionisation_energies": [9.5e-14, 9.8e-14]}}, "on_G₀W₀'s_levels": {"G₀W₀_levels_[binding_eV,kinetic_eV,electrons,make-up]": [[11.3, 26.9, 2, "100% Cl 3p"], [12.0, 25.6, 6, "99% Cl 3p"], [12.3, 41.0, 4, "75% Cl 3p, 20% F 2p"], [12.7, 24.6, 2, "97% Cl 3p"], [13.2, 30.9, 4, "90% Cl 3p"], [14.7, 26.7, 2, "60% Cl 3p, 39% Mo 4d"], [15.1, 27.6, 2, "77% Cl 3p"], [15.6, 34.2, 2, "53% Cl 3p, 37% Mo 4d"], [15.7, 79.5, 4, "92% F 2p"], [15.7, 90.5, 2, "95% F 2p"], [16.9, 64.9, 4, "63% F 2p, 29% Mo 4d"], [18.3, 79.2, 2, "72% F 2p"], [25.3, 16.5, 6, "93% Cl 3s"], [25.9, 14.8, 2, "79% Cl 3s"], [36.1, 111.4, 2, "96% F 2s"], [37.0, 105.1, 2, "84% F 2s"], [51.7, 50.9, 6, "97% Mo 4p", "DFT's"], [79.0, 33.6, 2, "97% Mo 4s", "DFT's"], [675.1, 1012.8, 4, "100% F 1s", "DFT's"]], "BEB_cross_section_Å²": {"12 eV": 0.0878, "15 eV": 2.12, "20 eV": 6.69, "30 eV": 13.1, "50 eV": 18.6, "70 eV": 19.9, "100 eV": 19.6, "200 eV": 15.8, "500 eV": 9.46, "1000 eV": 5.78}, "its_peak": {"eV": 78, "Å²": 20.0}, "BEB_rate_coefficient_for_Maxwellian_electrons_m³_per_s": {"kT = 2 eV": 2.8e-16, "kT = 3 eV": 2.9e-15, "kT = 5 eV": 2.3e-14, "kT = 10 eV": 1.3e-13}, "agreement": "Its first level, at 11.28 eV, is 1% below ωB97M-V's vertical ionisation energy. Its peak is 22% above that on Hartree–Fock's levels, and its rate at kT = 3 eV is 66% above theirs."}, "in_ωB97M-V": {"dipole_moment_D": 0.01, "mean_polarisability_Å³": 17.6}, "atoms_in_ωB97X-D3(BJ)_Å": "Mo 0.000 0.000 0.000; F -0.523 -0.111 1.745; F 0.524 0.115 -1.744; Cl 0.390 -2.226 -0.024; Cl 2.130 0.368 0.660; Cl -2.129 -0.366 -0.664; Cl -0.391 2.226 0.027", "notes_on_the_results": {"doubts": ["In the reference determinant of B2GP-PLYP-D3(BJ), MoF2Cl4⁺ at the neutral's structure is a mixture of spins (⟨S²⟩ is 1.02, against 0.75 for a pure doublet), which makes B2GP-PLYP-D3(BJ) less sure."]}, "run_times": ["ωB97X-D3(BJ) relaxations of a neutral species, with its vibrations, and its single points in four functionals and with spin–orbit coupling, and its ions at that structure, its Hartree–Fock orbitals and its dipole in small fields, in PySCF (7 atoms): 1,249 s on 8 vCPUs (AMD EPYC).", "ωB97X-D3(BJ) single points of a neutral and its cation, with the neutral's Hartree–Fock orbitals and G0W0 levels, in PySCF (7 atoms): 125 s on 8 vCPUs (Intel Xeon)."]}